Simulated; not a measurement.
{"formula": "Na2AcNpCl8", "space_group": "P2/m", "property": "magnetic ground state among collinear orders", "method": {"name": "r²SCAN+rVV10", "program": "dft", "known_error": "On compounds of Ce, Yb and the actinides in our tests, it told rightly whether a magnet has a net moment or is an antiferromagnet in 29 of 41, and gave moments to 30 of 43 that have no magnetic order."}, "notes": ["The moments are spins alone, and a site's is that within a sphere whose radius is about 0.4 of its atom's shortest bond.", "The values with spin–orbit coupling rest on a further run, with no atom moved and the spins started along c. All the others leave it out. A small change in an actinide's spin doesn't show that the coupling matters little.", "A partly filled 5f shell has several states in r²SCAN, and a calculation can end in one that is up to 0.1 eV per atom above the lowest, with another gap and another ranking of the magnetic orders.", "The moments on neptunium are the spins alone, without the orbital moment, which opposes the spin and is usually as large or larger. The real moments on neptunium, and their order, may be quite different, or they may vanish.", "r²SCAN puts the filled 5f levels of neptunium too high and the empty ones too low, so the real gap may be much wider than r²SCAN's, as it was by 1.5 to 2 eV in our tests of three dioxides.", "With spin–orbit coupling a gap in r²SCAN+rVV10 is usually too narrow, so it needn't be nearer the real one than the gap without."], "caution": "Some of these results are doubtful; see the notes after them.", "values": {"magnetic_order": "ferromagnetic", "kind_of_order_is_decided_in_this_method": false, "net_moment_μB_per_formula_unit": 4.0, "magnetisation_T": 0.15, "site_moments_μB": {"Np": 3.76}, "with_spin_orbit": {"sizes_of_spin_moments_μB": {"Np": 3.64}, "net_spin_moment_μB_per_formula_unit": 3.88}, "without_it_on_the_same_k_points": {"sizes_of_spin_moments_μB": {"Np": 3.76}, "net_spin_moment_μB_per_formula_unit": 4.0}, "list_of_orders": [{"order": "spins opposed in none of the Np–Np pairs at 4.82 Å, half at 6.84 Å and half at 9.62 Å", "energy_meV_per_magnetic_atom": -3.0}, {"order": "spins opposed in all of the Np–Np pairs at 4.82 Å, all at 6.84 Å and all at 9.62 Å", "energy_meV_per_magnetic_atom": -0.9}, {"order": "spins opposed in all of the Np–Np pairs at 4.82 Å, all at 6.84 Å and none at 9.62 Å", "energy_meV_per_magnetic_atom": -0.5}, {"order": "spins opposed in none of the Np–Np pairs at 4.82 Å, all at 6.84 Å and none at 9.62 Å", "energy_meV_per_magnetic_atom": -0.4}, {"order": "parallel spins", "energy_meV_per_magnetic_atom": 0}]}, "structure": {"cell": {"a": 6.839, "b": 9.617, "c": 4.82, "beta": 89.79}, "sites": [["Na", "2i", 0, 0.2586, 0], ["Ac", "1g", 0.5, 0, 0.5], ["Np", "1h", 0.5, 0.5, 0.5], ["Cl", "2m", 0.2464, 0, 0.0003], ["Cl", "2n", 0.2619, 0.5, 0.0032], ["Cl", "4o", 0.2548, 0.2583, 0.4983]], "relaxed_in": "r²SCAN+rVV10", "starting_structure": "a calculated one from the Alexandria database"}, "ground_state": {"method": "r²SCAN+rVV10", "program": "dft", "energy_above_hull_meV_per_atom": 60}, "notes_on_the_results": {"notes": ["By their coarse meshes of k-points, the list's energies can be several meV off.", "The crystal's relaxation moved far from the starting structure.", "The crystal's structure is within 0.1 Å of space group Pmmm.", "The magnetic order is undecided, since the lowest states are too close to rank with confidence. One of them has opposed spins and no net moment, and the values are for another.", "This is the lowest state found from 13 collinear starts. The list's distances and energies, per Np, are from rougher runs with fewer k-points, on the structure relaxed from parallel spins. With the two compared states relaxed and with the full k-points, the best other state lies within 0.1 meV per Np of it. The list leaves out further states, from −0.1 up.", "A run with spin–orbit coupling can settle in several states, so it was started both afresh and from the saved density of a run without the coupling. The start from the density gives the values with the coupling, since it ended 138 meV per Np atom below the fresh start, which had a gap of 1.41 eV. These starts can't rule out a still lower state. Each run that read the density was on the DFT code, and its time includes a repeat of the run that saved it."]}}